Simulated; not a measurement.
{"formula": "CoIr4Ga5", "space_group": "P4/mmm", "property": "Mössbauer parameters", "of": {"nucleus": "193Ir"}, "method": {"name": "r²SCAN", "program": "dft", "known_error": "These runs use the DFT code's usual PAW data, as the ground state did."}, "notes": ["The hyperfine field rests on the calculated magnetic order, leaves out its orbital and dipolar parts, which can be as large, and isn't given as a value. It has hardly been tested at this nucleus, and may be several times off.", "Spin–orbit coupling is left out, which can move the gradients at and beside Ir. In our tests it moved some heavy elements' by next to nothing, and Bi's in Bi₂Se₃ by over half.", "The gradients are those of the magnetic state, whose order, uneven filling of the orbitals or slight distortion can give a site a gradient or an asymmetry that the structure's symmetry forbids.", "The remaining notes are on the crystal's structure and ground state.", "r²SCAN puts the magnetic metals Cr, Fe and Co too low in energy beside many of their compounds, so one that has been made can seem unstable, most of all where that element is among its competing phases.", "r²SCAN can give a metal moments that are too large, or that the real one lacks, and can choose the wrong order."], "caution": "Some of these results are doubtful; see the notes after them.", "structure": {"cell": {"a": 2.99, "c": 15.049}, "sites": [["Co", "1a", 0, 0, 0], ["Ir", "2g", 0, 0, 0.1947], ["Ir", "2g", 0, 0, 0.3985], ["Ga", "1d", 0.5, 0.5, 0.5], ["Ga", "2h", 0.5, 0.5, 0.0892], ["Ga", "2h", 0.5, 0.5, 0.2949]], "relaxed_in": "r²SCAN", "starting_structure": "a calculated one from the Alexandria database"}, "values": {"sites": {"Ir1": {"isomer_shift_mm_per_s": -1.1, "quadrupole_splitting_mm_per_s": 0.12, "Vzz_1e21_V_per_m2": 0.8, "asymmetry": 0, "Vzz_axis": "along c", "contact_hyperfine_field_T": null}, "Ir2": {"isomer_shift_mm_per_s": -1.21, "quadrupole_splitting_mm_per_s": 0.63, "Vzz_1e21_V_per_m2": 4.12, "asymmetry": 0, "Vzz_axis": "along c", "contact_hyperfine_field_T": null}}, "mean_isomer_shift_mm_per_s": -1.15}, "ground_state": {"method": "r²SCAN", "program": "dft", "energy_above_hull_meV_per_atom": 32, "magnetic_order": "antiferromagnetic", "kind_of_order_is_decided_in_this_method": false}, "notes_on_the_results": {"notes": ["The parameters are for atoms at rest. Velocities are for the γ ray of 73 keV. The splitting has the sign of eQVzz, for the ground level's tabulated quadrupole moment Q of +751 mb (Stone, IAEA, INDC(NDS)-0833, 2021). A site's number counts its element's sites in the structure's order.", "At Ir1, a coarser mesh of k-points changes the quadrupole splitting by 0.02 mm/s.", "At Ir1 the calculation gives a contact hyperfine field of size 9.1 T.", "At Ir2, a coarser mesh of k-points changes the quadrupole splitting by 0.03 mm/s.", "At Ir2 the calculation gives a contact hyperfine field of size 2.3 T.", "By Löwdin's projections in the DFT code, Ir1's d orbitals hold 8.14 electrons, and dxy + dx²−y² − (dxz + dyz)/2 − dz² is −0.03, with z along the axis of Vzz; Ir2's d orbitals hold 8.14 electrons, and dxy + dx²−y² − (dxz + dyz)/2 − dz² is 0.00, with z along the axis of Vzz. These counts move charge from anions to cations, so they compare only between sites with like neighbours, and to about 0.03 electron. A positive imbalance makes Vzz more positive, but uneven p orbitals, which aren't counted, often outweigh it.", "The isomer shift is against Ir metal, from the density at the nucleus by a straight line that is fitted to the measured shifts of 7 sites. So few sites make the known error itself unsure, and five of them are complex ions, which we calculated in salts of our own choice.", "The remaining notes are on the crystal's structure and ground state.", "The magnetic order is undecided, since the lowest states are too close to rank with confidence."]}, "run_times": {"this_property": ["r²SCAN single point with electric field gradients (20 atoms, 900 k-points, spin-polarised): 84 s on 16 vCPUs (Intel Xeon).", "r²SCAN single point with electric field gradients on a coarser k-mesh as a check (20 atoms, 324 k-points, spin-polarised): 2.5 min on 4 vCPUs (Intel Xeon).", "r²SCAN single point (20 atoms, 338 k-points, spin-polarised): 2.0 min on 16 vCPUs (AMD EPYC).", "Together these used 65 vCPU-minutes."]}}